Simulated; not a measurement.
{"material": "Pnma PdGe(111) on Pnma TiSi(001)", "family": "joints between two conductors", "design": {"substrate": "TiSi", "film": "PdGe", "fit": 1}, "method": "One abrupt interface between two stoichiometric slabs in vacuum, at 0 K, with the film strained to the substrate. Indices are on the axes of each space group's standard setting. Each crystal was relaxed beforehand in r²SCAN+rVV10 in VASP. The learned potential PET-MAD ranked its faces and endings, and with D3 chose the arrangement, and but for magnetic metals and some other magnets set the film's thinning and inner displacements and each slab's far face, which DFT holds as they are. r²SCAN+rVV10 in our DFT code (PAW, 480 eV, dipole correction) relaxed up to 6 Å on each side of the interface, and the same atoms of each slab alone, for up to three pairs of endings. The values are those of the pair with the highest work of separation less the cost of its two cuts, which is the potential's less what the bare slabs gain in DFT.", "check_against_measurements": {"summary": "The works were compared with published values for 30 pairs. The 6 pairs of solid elements, whose values rest on estimated surface energies, were 0.27 J/m² off (root mean square), but the 24 of a metal on a carbide, nitride or boride, mostly measured as liquid drops and then raised by 28% (the median by which the solid metals' calculated surface energies exceed their liquids' measured surface tensions), were 1.3 J/m² too high on average, and their differences hardly beat predicting none (1.15 against 1.26 J/m²). The work functions of 41 faces, nearly all of elements, were 0.31 eV off, and 0.11 eV too low on average. Works between other compounds, and the distance, are unchecked. About a fifth of the library was added after this comparison: most of its magnets, ordered alloys and semimetals, every crystal of over 24 atoms, and those with Pr, Nd or a noble gas.", "properties": {"work of separation": {"bar": "missed, with an error in a change of 1.18 J/m², against a bar of 0.45 and 1.44 for predicting no change", "least_change_taken_as_resolved": "1.45 J/m²"}, "contact potential": {"bar": "missed, with an error in a change of 0.41 eV, against a bar of 0.30 and 0.82 for predicting no change", "least_change_taken_as_resolved": "0.45 eV"}}}, "warnings": ["Nothing tests how far the two crystals would react in time, or whether this interface could be grown. Other faces, endings or oxygen contents can give very different values."], "substrate": {"formula": "TiSi", "space_group": "Pnma", "lattice_lengths_A": [6.5, 3.627, 4.988], "face": "(001)", "cells_in_the_ending": 1, "outer_planes_before_relaxing": "TiSi, TiSi at 1.2 Å, TiSi at 2.5 Å", "on_the_relaxed_bare_face": "each element's outermost atom lies at a depth of 0.0 Å for Si and 0.1 Å for Ti", "bare_work_function_eV": 4.02}, "film": {"formula": "PdGe", "space_group": "Pnma", "lattice_lengths_A": [5.766, 3.518, 6.301], "face": "(111)", "cells_in_the_ending": 1, "outer_planes_before_relaxing": "Pd, Pd at 0.3 Å, PdGe at 1.2 Å, PdGe₂ at 1.6 Å", "on_the_relaxed_bare_face": "each element's outermost atom lies at a depth of 0.0 Å for Pd and 0.7 Å for Ge", "note": "The lattice lengths are the unstrained crystal's, and the bare levels the strained film's.", "bare_work_function_eV": 4.54}, "fit": "2 cells of PdGe(111) on 4 of TiSi(001), with [01-1] along [010], in 94.3 Å² and 160 atoms; the film is strained by +0.9% and −0.9% in the plane and +0.2% along its normal", "values": {"work_of_separation_J_per_m2": 2.85, "shortest_distance_across_A": 2.35, "contact_potential_eV": 0.52}, "standard_errors": {}, "definitions": {"work_of_separation_J_per_m2": "The energy to part the interface into two relaxed slabs, with the film still strained.", "shortest_distance_across_A": "The shortest distance between an atom of the substrate and one of the film.", "contact_potential_eV": "The film's work function less the substrate's, on the bare faces that join."}, "search": ["the learned potential PET-MAD, with D3's dispersion, relaxed 48 placings of 3 pairs of endings, and has a work of separation of 3.00 J/m² for this one", "TiSi ends, before relaxing and in one cell of its face, in TiSi, TiSi at 1.2 Å, TiSi at 2.5 Å", "PdGe ends, before relaxing and in one cell of its face, in Pd, Pd at 0.3 Å, PdGe at 1.2 Å, PdGe₂ at 1.6 Å"], "other_endings": ["in the same DFT with PdGe ending in PdGe, PdGe₂ at 0.4 Å, Ge at 0.8 Å, Pd₂ at 1.7 Å, which ranks 0.43 J/m² behind: contact potential +0.69 eV and work of separation 2.43 J/m², with a bare work function of 4.72 eV for PdGe and Pd–Si nearest across (its joined cell's furthest atom, of Ge, moved 0.98 Å)", "in the same DFT with PdGe ending in Pd, PdGe at 0.9 Å, PdGe₂ at 1.3 Å, Ge at 1.6 Å (the cut goes through a plane of Pd₂, and leaves it partly filled, with Pd), which ranks 0.44 J/m² behind: contact potential +0.71 eV and work of separation 2.37 J/m², with a bare work function of 4.74 eV for PdGe and Pd–Si nearest across (its joined cell's furthest atom, of Ge, moved 0.54 Å)"], "bonding": "shortest distance across 2.35 Å (Pd–Si, the film's atom first); contacts within 1.17 times their covalent radii and 0.7 Å of both atoms' shortest: Pd–Si 11.7 per nm² at 2.35–2.83 Å, Ge–Si 3.2 per nm² at 2.41–2.67 Å, Pd–Ti 13.8 per nm² at 2.67–3.26 Å, Ge–Ti 6.4 per nm² at 2.69–3.02 Å", "structure": {"cell_A": [[-7.254, 0.0, 0.0], [-3.627, -13.0, 0.0], [0.0, 0.0, 38.4]], "symbols": "Ti Si Si Ti Ti Si Si Ti Ti Si Si Ti Ti Si Si Ti Ti Si Si Ti Ti Si Si Ti Ti Si Si Ti Ti Si Si Ti Ti Si Si Ti Ti Si Si Ti Ti Si Si Ti Ti Si Si Ti Ti Si Si Ti Ti Si Si Ti Ti Si Si Ti Ti Si Si Ti Ti Si Si Ti Ti Si Si Ti Ti Si Si Ti Ti Si Si Ti Ge Pd Ge Ge Pd Ge Pd Pd Ge Pd Ge Ge Pd Ge Pd Pd Ge Pd Ge Ge Pd Ge Pd Pd Ge Pd Ge Ge Pd Ge Pd Pd Ge Pd Ge Ge Pd Ge Pd Pd Ge Pd Ge Ge Pd Ge Pd Pd Ge Pd Ge Ge Pd Ge Pd Pd Ge Pd Ge Ge Pd Ge Pd Pd Ge Pd Ge Ge Pd Ge Pd Pd Ge Pd Ge Ge Pd Ge Pd Pd", "substrate_atoms": 80, "positions_from_the_learned_potential_A": [[-6.35, -4.59, 7.02], [-4.53, -6.28, 6.92], [-4.54, -2.95, 7.85], [-6.35, -1.12, 8.08], [-4.54, -5.34, 9.37], [-6.35, -3.52, 9.4], [-6.35, -0.29, 10.48], [-4.53, -2.1, 10.53], [-6.35, -4.39, 11.82], [-4.53, -6.21, 11.9], [-4.53, -2.96, 12.95], [-6.34, -1.15, 13.03], [-4.54, -5.35, 14.3], [-6.35, -3.55, 14.37], [-6.35, -0.3, 15.44], [-4.53, -2.12, 15.51], [-6.37, -4.4, 16.75], [-4.56, -6.22, 16.81], [-4.43, -3.07, 17.88], [-6.23, -1.3, 17.93], [-2.72, -4.59, 7.02], [-8.16, -6.28, 6.92], [-0.91, -2.95, 7.85], [-2.72, -1.12, 8.08], [-8.16, -5.34, 9.37], [-2.72, -3.52, 9.4], [-2.72, -0.29, 10.48], [-0.91, -2.1, 10.53], [-2.72, -4.39, 11.82], [-8.16, -6.21, 11.9], [-0.91, -2.96, 12.95], [-2.72, -1.16, 13.02], [-8.18, -5.35, 14.3], [-2.72, -3.53, 14.35], [-2.66, -0.31, 15.45], [-0.89, -2.14, 15.58], [-2.71, -4.38, 16.69], [-8.2, -6.25, 16.76], [-0.88, -3.08, 18.05], [-2.62, -1.22, 17.97], [-6.35, -11.09, 7.02], [-4.53, -12.78, 6.92], [-4.54, -9.45, 7.85], [-6.35, -7.62, 8.08], [-4.54, -11.84, 9.37], [-6.35, -10.02, 9.4], [-6.35, -6.79, 10.48], [-4.53, -8.6, 10.53], [-6.35, -10.89, 11.82], [-4.53, -12.71, 11.9], [-4.53, -9.46, 12.95], [-6.35, -7.67, 13.01], [-4.52, -11.85, 14.33], [-6.35, -10.05, 14.37], [-6.36, -6.8, 15.39], [-4.54, -8.63, 15.53], [-6.35, -10.89, 16.76], [-4.48, -12.69, 16.96], [-4.63, -9.52, 17.95], [-6.42, -7.65, 17.89], [-9.98, -11.09, 7.02], [-8.16, -12.78, 6.92], [-8.16, -9.45, 7.85], [-2.72, -7.62, 8.08], [-8.16, -11.84, 9.37], [-9.98, -10.02, 9.4], [-2.72, -6.79, 10.48], [-8.16, -8.6, 10.53], [-9.97, -10.89, 11.82], [-8.16, -12.71, 11.9], [-8.16, -9.46, 12.95], [-2.72, -7.67, 13.01], [-8.15, -11.86, 14.32], [-9.97, -10.05, 14.37], [-2.75, -6.82, 15.4], [-8.17, -8.63, 15.53], [-9.93, -10.85, 16.75], [-8.12, -12.77, 16.81], [-8.18, -9.47, 17.99], [-2.81, -7.71, 17.95], [-3.13, -1.04, 31.48], [-0.9, -2.27, 31.14], [-6.85, -0.13, 31.3], [-4.82, -10.83, 31.21], [-5.22, -2.33, 30.9], [-8.52, -10.23, 30.83], [-8.33, -12.61, 30.01], [-5.41, -12.83, 29.66], [-1.5, -2.33, 28.81], [-4.75, -10.15, 28.61], [-5.09, -1.65, 28.52], [-10.48, -12.3, 28.54], [-9.04, -10.29, 28.24], [-6.88, -11.62, 28.12], [-2.97, -1.07, 27.23], [-7.25, -1.28, 26.96], [-5.17, -10.26, 26.14], [-10.26, -11.6, 25.93], [-8.81, -9.6, 25.79], [-5.11, -0.73, 25.74], [-7.29, -11.73, 25.59], [-1.49, -0.06, 25.38], [-1.23, -2.53, 24.56], [-5.53, -2.74, 24.29], [-3.35, -11.72, 23.43], [-4.84, -0.09, 23.18], [-6.94, -11.05, 23.08], [-3.36, -2.18, 23.15], [-1.88, -0.17, 22.88], [-7.01, -1.51, 22.69], [-4.76, -10.57, 21.73], [-9.01, -10.76, 21.58], [-5.56, -0.19, 20.69], [-3.39, -1.52, 20.73], [-5.72, -12.51, 20.27], [-6.8, -10.01, 20.23], [-0.45, -1.6, 20.22], [-5.41, -2.98, 20.07], [-3.62, -11.94, 19.19], [-7.95, -11.85, 18.98], [-8.57, -7.54, 31.48], [-6.34, -8.77, 31.14], [-5.03, -6.63, 31.3], [-6.64, -4.33, 31.21], [-3.41, -8.83, 30.9], [-3.08, -3.73, 30.83], [-2.89, -6.11, 30.01], [-7.22, -6.33, 29.66], [-6.94, -8.83, 28.81], [-6.57, -3.65, 28.61], [-3.28, -8.15, 28.52], [-5.04, -5.8, 28.54], [-3.6, -3.79, 28.24], [-1.44, -5.12, 28.12], [-8.41, -7.57, 27.23], [-5.44, -7.78, 26.96], [-6.99, -3.76, 26.14], [-4.82, -5.1, 25.93], [-3.36, -3.1, 25.79], [-3.3, -7.23, 25.74], [-1.85, -5.23, 25.59], [-6.93, -6.56, 25.38], [-6.67, -9.03, 24.56], [-3.67, -9.26, 24.27], [-5.24, -5.29, 23.49], [-3.02, -6.6, 23.19], [-1.61, -4.6, 23.12], [-8.75, -8.68, 22.95], [-7.27, -6.71, 22.83], [-5.11, -8.08, 22.65], [-6.77, -3.99, 21.95], [-3.87, -4.19, 21.71], [-3.05, -6.54, 20.64], [-8.22, -7.97, 20.28], [-6.62, -5.99, 20.34], [-1.78, -3.61, 20.51], [-5.12, -8.12, 20.17], [-3.03, -9.58, 19.88], [-4.54, -5.35, 19.03], [-8.6, -5.43, 18.94]], "relaxed_positions_A": [[-6.35, -4.59, 7.02], [-4.53, -6.28, 6.92], [-4.54, -2.95, 7.85], [-6.35, -1.12, 8.08], [-4.54, -5.34, 9.37], [-6.35, -3.52, 9.4], [-6.35, -0.29, 10.48], [-4.53, -2.1, 10.53], [-6.35, -4.39, 11.82], [-4.53, -6.21, 11.9], [-4.53, -2.96, 12.95], [-6.34, -1.15, 13.04], [-4.54, -5.35, 14.32], [-6.36, -3.55, 14.39], [-6.34, -0.31, 15.47], [-4.54, -2.12, 15.54], [-6.37, -4.41, 16.79], [-4.55, -6.24, 16.84], [-4.43, -3.09, 17.93], [-6.23, -1.3, 17.99], [-2.72, -4.59, 7.02], [-8.16, -6.28, 6.92], [-0.91, -2.95, 7.85], [-2.72, -1.12, 8.08], [-8.16, -5.34, 9.37], [-2.72, -3.52, 9.4], [-2.72, -0.29, 10.48], [-0.91, -2.1, 10.53], [-2.72, -4.39, 11.82], [-8.16, -6.21, 11.9], [-0.91, -2.96, 12.95], [-2.71, -1.15, 13.03], [-8.18, -5.36, 14.31], [-2.72, -3.53, 14.37], [-2.68, -0.31, 15.46], [-0.91, -2.14, 15.59], [-2.71, -4.38, 16.72], [-8.2, -6.27, 16.78], [-0.89, -3.06, 18.1], [-2.64, -1.22, 18.01], [-6.35, -11.09, 7.02], [-4.53, -12.78, 6.92], [-4.54, -9.45, 7.85], [-6.35, -7.62, 8.08], [-4.54, -11.84, 9.37], [-6.35, -10.02, 9.4], [-6.35, -6.79, 10.48], [-4.53, -8.6, 10.53], [-6.35, -10.89, 11.82], [-4.53, -12.71, 11.9], [-4.53, -9.46, 12.95], [-6.35, -7.66, 13.01], [-4.52, -11.87, 14.35], [-6.34, -10.05, 14.39], [-6.35, -6.81, 15.41], [-4.53, -8.63, 15.57], [-6.34, -10.89, 16.79], [-4.48, -12.74, 16.94], [-4.63, -9.51, 18.01], [-6.43, -7.64, 17.95], [-9.98, -11.09, 7.02], [-8.16, -12.78, 6.92], [-8.16, -9.45, 7.85], [-2.72, -7.62, 8.08], [-8.16, -11.84, 9.37], [-9.98, -10.02, 9.4], [-2.72, -6.79, 10.48], [-8.16, -8.6, 10.53], [-9.97, -10.89, 11.82], [-8.16, -12.71, 11.9], [-8.16, -9.46, 12.95], [-2.72, -7.66, 13.01], [-8.15, -11.87, 14.34], [-9.97, -10.05, 14.38], [-2.75, -6.83, 15.41], [-8.16, -8.64, 15.56], [-9.92, -10.84, 16.79], [-8.12, -12.77, 16.86], [-8.15, -9.49, 18.04], [-2.77, -7.72, 17.99], [-3.14, -1.02, 31.55], [-0.91, -2.26, 31.22], [-6.86, -0.12, 31.37], [-4.83, -10.81, 31.29], [-5.23, -2.31, 30.98], [-8.53, -10.21, 30.91], [-8.34, -12.6, 30.08], [-5.42, -12.82, 29.74], [-1.51, -2.32, 28.89], [-4.76, -10.14, 28.68], [-5.1, -1.64, 28.6], [-10.49, -12.28, 28.61], [-9.05, -10.28, 28.32], [-6.89, -11.6, 28.2], [-2.98, -1.06, 27.31], [-7.26, -1.27, 27.04], [-5.18, -10.25, 26.22], [-10.27, -11.58, 26.01], [-8.82, -9.58, 25.86], [-5.12, -0.72, 25.81], [-7.3, -11.71, 25.67], [-1.5, -0.05, 25.46], [-1.24, -2.51, 24.63], [-5.55, -2.73, 24.36], [-3.39, -11.72, 23.51], [-4.9, -0.08, 23.24], [-6.99, -11.04, 23.15], [-3.39, -2.17, 23.2], [-1.92, -0.15, 22.94], [-7.05, -1.52, 22.76], [-4.82, -10.57, 21.85], [-9.06, -10.75, 21.66], [-5.63, -0.16, 20.72], [-3.42, -1.49, 20.76], [-5.74, -12.48, 20.36], [-6.88, -9.99, 20.37], [-0.49, -1.56, 20.29], [-5.41, -2.98, 20.13], [-3.72, -11.92, 19.14], [-8.0, -11.83, 19.03], [-8.58, -7.52, 31.55], [-6.35, -8.76, 31.22], [-5.04, -6.62, 31.37], [-6.65, -4.31, 31.29], [-3.42, -8.81, 30.98], [-3.09, -3.71, 30.91], [-2.9, -6.1, 30.08], [-7.23, -6.32, 29.74], [-6.95, -8.82, 28.89], [-6.58, -3.64, 28.68], [-3.29, -8.14, 28.6], [-5.05, -5.78, 28.61], [-3.61, -3.78, 28.32], [-1.45, -5.1, 28.2], [-8.42, -7.56, 27.31], [-5.45, -7.77, 27.04], [-7.0, -3.75, 26.22], [-4.83, -5.08, 26.01], [-3.37, -3.08, 25.86], [-3.31, -7.21, 25.81], [-1.86, -5.21, 25.67], [-6.94, -6.55, 25.46], [-6.68, -9.01, 24.63], [-3.65, -9.24, 24.31], [-5.22, -5.28, 23.55], [-3.02, -6.57, 23.23], [-1.61, -4.58, 23.19], [-8.76, -8.66, 23.01], [-7.25, -6.69, 22.89], [-5.11, -8.08, 22.71], [-6.76, -4.0, 21.98], [-3.86, -4.19, 21.74], [-3.1, -6.51, 20.67], [-8.29, -7.91, 20.38], [-6.63, -6.02, 20.39], [-1.76, -3.61, 20.56], [-5.11, -8.14, 20.21], [-3.02, -9.6, 19.89], [-4.57, -5.36, 19.05], [-8.56, -5.42, 18.94]], "largest_force_eV_per_A": 0.015}, "run_times": ["structure search with the learned potential PET-MAD and D3 (160 atoms): 295 s on 16 vCPUs (Intel Xeon).", "r²SCAN+rVV10 relaxation of a slab in our DFT code, 7 runs (80 to 160 atoms): 84 to 489 s each on 16 vCPUs (AMD EPYC, Intel Xeon).", "r²SCAN+rVV10 single point of a slab in our DFT code, 3 runs (160 atoms): 279 to 427 s each on 60 vCPUs (AMD EPYC, Intel Xeon).", "r²SCAN+rVV10 single point of a slab in our DFT code, 4 runs (80 atoms): 81 to 277 s each on 16 vCPUs (AMD EPYC, Intel Xeon)."]}